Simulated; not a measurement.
{"formula": "C19H11F3FeO4", "space_group": "P-1", "property": "orbital make-up of the electronic states", "method": {"name": "r²SCAN+rVV10, with Löwdin's projections of the states", "program": "our DFT code", "known_error": "In our tests on 61 crystals, our DFT code and VASP agreed within 0.05 eV on a centre and 1 point on a share nine times in ten, but another choice of orbitals often changes a share by 10 to 60% of itself, and typically moves a centre by 0.1 eV, or by 0.3 for an early metal's d and 0.7 for a metal's p."}, "notes": ["Our DFT code projects the states on free atoms' orbitals, made orthogonal by Löwdin's method, and our own script averages over energy, so counts and shares are approximate.", "A shell's centre is the mean energy of the middle 80% of its filled states, over all its element's atoms, and its marks are the means around their 10% and 90% points. Its count includes its share of the bonds, so a formally empty shell has one too.", "What a shell has below the lowest energy that is counted, as in the 2s bands of N, O and F, is left out, so its count can be short.", "Energies are from the valence-band top, and states are counted down to −12 eV. A shell may have gaps between its marks, so its centre is a mean and needn't be a level. Weight in a distant band can pull a mark far out, and the centre too.", "The shares of the highest filled and the lowest empty state are means over any states that are degenerate with them. Those within 0.3 eV can differ, since a flatter band nearby can outweigh that state.", "The rest of the states lies in shells that aren't named, such as most elements' outer s, or in no orbital, as between the atoms. Most metals' empty p shells aren't projected on, so their neighbours' counts and shares take in part of that weight.", "The remaining notes are on the crystal's structure and ground state.", "In a crystal of molecules, the gap in r²SCAN+rVV10 was typically 35 to 45% narrower than by G₀W₀ in our tests."], "structure": {"cell": {"a": 7.962, "b": 9.284, "c": 11.985, "alpha": 110.52, "beta": 92.76, "gamma": 101.28}, "sites": [["Fe", "2i", 0.239, 0.0607, 0.2001], ["H", "2i", 0.0342, 0.828, 0.2645], ["H", "2i", 0.0261, 0.8712, 0.0193], ["H", "2i", 0.0641, 0.6681, 0.6628], ["H", "2i", 0.1535, 0.1111, 0.6128], ["H", "2i", 0.1632, 0.6451, 0.2036], ["H", "2i", 0.1687, 0.7151, 0.8685], ["H", "2i", 0.2286, 0.5629, 0.4944], ["H", "2i", 0.2811, 0.4113, 0.1194], ["H", "2i", 0.3162, 1.0073, 0.4463], ["H", "2i", 0.3597, 0.7341, 0.3876], ["H", "2i", 0.3482, 0.3263, 0.9088], ["C", "2i", 0.0175, 0.961, 0.7584], ["C", "2i", 0.0313, 0.8909, 0.2039], ["C", "2i", 0.0863, 0.8392, 0.0877], ["C", "2i", 0.0974, 0.8959, 0.649], ["C", "2i", 0.1183, 0.7408, 0.6139], ["C", "2i", 0.1577, 0.6983, 0.0421], ["C", "2i", 0.1658, 0.99, 0.5858], ["C", "2i", 0.191, 0.6106, 0.1115], ["C", "2i", 0.1944, 0.6486, 0.9235], ["C", "2i", 0.2101, 0.682, 0.5192], ["C", "2i", 0.2584, 0.9312, 0.4916], ["C", "2i", 0.2578, 0.4778, 0.0639], ["C", "2i", 0.2624, 0.5159, 0.8768], ["C", "2i", 0.2823, 0.7779, 0.4587], ["C", "2i", 0.2944, 0.4289, 0.946], ["C", "2i", 0.3117, 0.2307, 0.3355], ["C", "2i", 0.2977, 0.4673, 0.7492], ["C", "2i", 0.3366, 0.1037, 0.0817], ["C", "2i", 0.4015, 0.9737, 0.2321], ["O", "2i", 0.014, 0.1174, 0.1707], ["O", "2i", 0.3601, 0.3344, 0.4247], ["O", "2i", 0.3973, 0.1289, 0.0038], ["O", "2i", 0.5037, 0.9099, 0.2492], ["F", "2i", 0.1495, 0.4041, 0.6708], ["F", "2i", 0.3816, 0.5908, 0.7237], ["F", "2i", 0.3933, 0.3583, 0.7203]], "relaxed_in": "r²SCAN+rVV10", "starting_structure": "a measured one from the Crystallography Open Database"}, "values": {"filled_shells": {"Fe 3d": {"electrons_per_atom": 6.8, "centre_eV": -2.17, "lower_mark_eV": -6.3, "upper_mark_eV": -0.5}, "H 1s": {"electrons_per_atom": 0.7, "centre_eV": -6.0, "lower_mark_eV": -9.7, "upper_mark_eV": -3.3}, "C 2p": {"electrons_per_atom": 2.6, "centre_eV": -5.21, "lower_mark_eV": -9.5, "upper_mark_eV": -1.4}, "O 2p": {"electrons_per_atom": 4.4, "centre_eV": -5.95, "lower_mark_eV": -8.9, "upper_mark_eV": -1.8}, "F 2p": {"electrons_per_atom": 5.1, "centre_eV": -6.4, "lower_mark_eV": -9.9, "upper_mark_eV": -4.7}}, "shares_within_0.3_eV_of_the_valence_band_top_percent": {"C 2p": 46, "Fe 3d": 29, "O 2p": 16, "H 1s": 1, "the rest": 8}, "shares_within_0.3_eV_of_the_conduction_band_bottom_percent": {"C 2p": 44, "Fe 3d": 31, "O 2p": 13, "H 1s": 1, "the rest": 12}, "shares_of_the_highest_filled_state_percent": {"C 2p": 49, "Fe 3d": 30, "O 2p": 12, "H 1s": 1, "the rest": 8}, "shares_of_the_lowest_empty_state_percent": {"Fe 3d": 36, "C 2p": 30, "O 2p": 21, "H 1s": 1, "the rest": 13}}, "ground_state": {"method": "r²SCAN+rVV10", "program": "our DFT code", "energy_above_hull_meV_per_atom": 298, "magnetic_order": "none"}, "notes_on_the_results": {"notes": ["The remaining notes are on the crystal's structure and ground state.", "Its volume ends 5% smaller than in the measured structure from which it began. The calculation leaves out thermal and zero-point expansion."]}, "run_times": {"this_property": ["Our DFT code, r²SCAN+rVV10 single point with density of states (76 atoms, 36 k-points, 245-point k-mesh for the density of states): 6.8 min on 16 vCPUs (Intel Xeon)."]}}